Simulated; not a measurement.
{"formula": "HfAl3", "space_group": "I4/mmm", "property": "the formation energy and the cohesive energy", "method": {"name": "the RPA on formation and cohesion, starting from the crystal as relaxed in r²SCAN", "program": "VASP 6.6.1", "as_run": ["VASP calculated the energy by the RPA, with exact exchange, on r²SCAN's orbitals, for the structure that r²SCAN relaxed, and moved no atom."], "by_quantity": ["formation energy, cohesive energy: RPA"], "in_general": "Exact exchange plus correlation in the random-phase approximation (RPA), on r²SCAN's orbitals, for the relaxed crystal, its elements and most free atoms, without vibrations. It takes metals and magnets. In our tests it missed 41 measured formation enthalpies by 0.05 eV per atom on average, and r²SCAN by 0.07. Twelve light insulators' cohesive energies were 0.1 to 0.4 eV per atom below the measurements in Goldzak et al. (2022). VASP gives the exchange and correlation energies. In a second check, our DFT code repeats them for the crystal and most elements, but no free atom. Our own scripts combine and extrapolate runs with several cutoffs, k-meshes, boxes and frozen cores.", "caveats": ["The error is judged from the changes with the k-mesh and from tests against a second program. The cohesive energy's error also has an allowance for the free atoms, which is largest, and partly a guess, for an open d shell. Both errors leave out the RPA's own error.", "The RPA's orbitals, r²SCAN's and not PBEsol's, were chosen here partly because they matched measured energies and volumes slightly better, in tests that may have included this crystal."]}, "notes": ["VASP calculated the energy by the RPA, with exact exchange, on r²SCAN's orbitals, for the structure that r²SCAN relaxed, and moved no atom.", "The exact exchange has a correction for the frozen outer core of Al, from separate runs with and without those shells in the valence.", "The error is judged from the changes with the k-mesh and from tests against a second program. The cohesive energy's error also has an allowance for the free atoms, which is largest, and partly a guess, for an open d shell. Both errors leave out the RPA's own error. The calculations went as far as 64 k-points for HfAl₃, with reduced cutoffs on the finest mesh."], "structure": {"cell": {"a": 3.974, "c": 17.07}, "sites": [["Hf", "4e", 0, 0, 0.1194], ["Al", "4c", 0, 0.5, 0], ["Al", "4d", 0, 0.5, 0.25], ["Al", "4e", 0, 0, 0.3749]], "relaxed_in": "r²SCAN", "starting_structure": "a calculated one from the Materials Project"}, "values": {"formation_energy_by_the_RPA_in_eV_per_atom": -0.4, "cohesive_energy_by_the_RPA_in_eV_per_atom": 4.41}, "notes_on_the_results": {"notes": ["Formation energy by the RPA: −0.40 ± 0.03 eV per atom, from hcp Hf (space group P6_3/mmc) and fcc Al (space group Fm-3m), whose energies were found beforehand. Solid Hf and Al are as r²SCAN+rVV10 relaxed them.", "r²SCAN itself gives a formation energy of −0.439 eV per atom.", "Cohesive energy by the RPA: 4.41 ± 0.08 eV per atom, from free atoms, without zero-point motion. For comparison, it gives 6.3 ± 0.3 for hcp Hf and 3.22 for fcc Al, in eV per atom.", "r²SCAN itself gives a cohesive energy of 4.72 eV per atom. On the same structure as the RPA, exact exchange alone gives 2.3 eV per atom. All of these leave out spin–orbit coupling, which lowers a free atom of Hf, whose shell is open. That alone would make a measured cohesive energy lower."], "on_the_method": {"uncertainty_of_the_calculation": {"formation energy": "0.03 eV per atom", "cohesive energy": "0.08 eV per atom"}}}, "run_times": {"this_calculation": ["Choice of k-meshes: 1 s on 4 vCPUs (AMD EPYC).", "VASP, r²SCAN ground state (8 atoms, 1,944 k-points): 2.0 min on 16 vCPUs (AMD EPYC).", "VASP, RPA@r²SCAN total energy with its ground state (8 atoms, 9 k-points, 400 eV cutoff, all bands, 267 eV response cutoff): 9.2 min on 32 vCPUs (AMD EPYC).", "VASP, EXX@r²SCAN energy with its ground state, 2 runs (8 atoms, 9 k-points): 22 s to 7.1 min each on 16 vCPUs (Intel Xeon).", "VASP, RPA@r²SCAN total energy at reduced cutoffs with its ground state, 2 runs (8 atoms, 320 eV cutoff, bands to 213 eV, 145 eV response cutoff): 66 s (9 k-points) and 6.2 min (3×3×3 k-mesh) on 16 vCPUs (AMD EPYC).", "VASP, RPA@r²SCAN total energy at reduced cutoffs with its ground state (8 atoms, 4×4×4 k-mesh, 320 eV cutoff, bands to 213 eV, 145 eV response cutoff): 13 min on 32 vCPUs (Intel Xeon).", "Together these used 16 vCPU-hours."]}}